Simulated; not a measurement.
{"material": "Zn(0001) on Mo₂C(101) (ζ-Fe₂N structure)", "family": "metal films on conducting carbides and nitrides", "design": {"metal": "Zn(0001)", "substrate": "Mo2C(101)"}, "interface": "Zn(0001) on Mo₂C(101) (ζ-Fe₂N structure)", "metal_structure": "hcp", "model": "A clean film on a clean face, at 0 K. It is strained to a common cell with at least six of its atoms to a layer, and never to a smaller one or a multiple of that, even where the two lattices match, so it usually meets the face at many different sites. The work of adhesion is the work to part them, or twice the metal's surface energy if that is less. The contact angle follows from it by the Young–Dupré equation.", "method": "r²SCAN+rVV10 with PAW, in the DFT code. The learned potential PET-MAD searched for the face's reconstruction and the film's placing, and DFT relaxed the lowest that it found, with the ceramic's lower half held and the film's outer layers rigid. There is no dipole correction. The search had left different reconstructions on the slab's top and its underside, and the film was laid on each. The first is the top's, and the second is the underside's, copied to the top. The work is counted from the more stable interface, which is the first, to the lower of the two bare slabs and of the two free films. The structures, the distances and the work before the sides relax are that interface's. The ceramic's surface energy is that of a slab with the lower of those two reconstructions on both sides, by r²SCAN+rVV10, with its own PAW datasets and a smooth cutoff centred on 450 eV. Each material's crystal, the ceramic's surface energy and the metal's were calculated once beforehand, and aren't among this design's timed runs. The crystals are from the DFT code, and a surface energy whose method isn't given above is from the DFT code.", "check_against_measurements": {"summary": "The work of adhesion was compared with published wetting, mostly read at second hand (Samsonov 1980, Xiao 1996, Nicholas 1998, Frage 2002, and others). Nearly all is of liquid drops, whose works were divided by 0.78, the median ratio of the liquids' measured tensions to the calculated surface energies. Only six pairs on these crystals were scored, too few for a verdict. Changes between Ag, Cu, Co and Ni on TiN were 0.89 J/m² off, against 1.68 for predicting none. The one change of substrate was 2.7 J/m² off, against a single doubtful angle for Co on ZrN, so the least change is supported only for a change of metal. On TiN and TiC, Ag, Cu, Co and Sn came out 0.5 to 1.2 J/m² too high. Pairs that reacted in the laboratory or were disputed were left out, though some are allowed here, such as Co on TiC. The angle was not scored, and the height is unchecked. Those six are all on the rock salt structure. Two that were found later, Cu on Mo₂C and Ag on Ti₂SnC, were missed by 0.1 and 0.2 J/m². The second was calculated to wet fully, so its value is just twice silver's surface energy. The other structures are unchecked, as are films of Sb, Bi and compounds.", "properties": {"work of adhesion": {"bar": "missed, with an error in a change of 1.30 J/m² where at most 0.45 was allowed, on 4 independent changes where 8 were needed", "least_change_taken_as_resolved": "1.5 J/m²"}}}, "caution": "Some of these results are doubtful; see the notes after them.", "work_of_adhesion_J_per_m2": 1.15, "work_to_part_J_per_m2": 2.41, "work_to_part_before_sides_relax_J_per_m2": 4.22, "work_to_part_by_PET_MAD_J_per_m2": null, "given_back_as_sides_relax_J_per_m2": null, "contact_angle_degrees": 0, "metal_surface_energy_J_per_m2": 0.58, "ceramic_surface_energy_mean_of_both_faces_J_per_m2": 3.02, "first_layer_above_highest_ceramic_atom_angstrom": 1.65, "first_layer_to_nearest_ceramic_atom": {"Zn–Mo": {"least_angstrom": 2.62, "mean_angstrom": 2.75, "film_atoms": 14, "film_atoms_near_the_least": 14, "near_means_within_angstrom": 0.35}, "Zn–C": {"least_angstrom": 2.07, "mean_angstrom": 2.88, "film_atoms": 14, "film_atoms_near_the_least": 5, "near_means_within_angstrom": 0.35}}, "in_the_top_angstrom_of_a_cell_of_the_bare_face": "2 C and 4 Mo, for the reconstruction under the film", "area_angstrom2": 84.8, "film_principal_strains": [0.0136, 0.0071], "angle_as_laid_between_film_shortest_in_plane_bond_and_face_shortest_repeat_degrees": 11.0, "k_mesh": [4, 2, 1], "crystals": ["Mo₂C is indexed in Pbcn, with a = 4.718 Å, b = 6.040 Å, c = 5.197 Å, as DFT relaxed it. It started from the Materials Project's entry mp-1552, which PET-MAD relaxed first."], "structure_relaxed_by_PET_MAD": {"cell_angstrom": [[-7.02, 0.0, 0.0], [0.0, -12.08, 0.0], [0.0, 0.0, 29.367]], "elements": ["Mo", "Mo", "Mo", "Mo", "C", "C", "C", "C", "Mo", "Mo", "Mo", "Mo", "Mo", "Mo", "Mo", "Mo", "C", "C", "C", "C", "Mo", "Mo", "Mo", "Mo", "Mo", "Mo", "Mo", "Mo", "C", "C", "C", "C", "Mo", "Mo", "Mo", "Mo", "Mo", "Mo", "Mo", "Mo", "C", "C", "C", "C", "Mo", "Mo", "Mo", "Mo", "Mo", "Mo", "Mo", "Mo", "C", "C", "C", "C", "Mo", "Mo", "Mo", "Mo", "Mo", "Mo", "Mo", "Mo", "C", "C", "C", "C", "Mo", "Mo", "Mo", "Mo", "Zn", "Zn", "Zn", "Zn", "Zn", "Zn", "Zn", "Zn", "Zn", "Zn", "Zn", "Zn", "Zn", "Zn", "Zn", "Zn", "Zn", "Zn", "Zn", "Zn", "Zn", "Zn", "Zn", "Zn", "Zn", "Zn", "Zn", "Zn", "Zn", "Zn", "Zn", "Zn", "Zn", "Zn", "Zn", "Zn", "Zn", "Zn", "Zn", "Zn", "Zn", "Zn", "Zn", "Zn", "Zn", "Zn", "Zn", "Zn", "Zn", "Zn", "Zn", "Zn", "Zn", "Zn", "Zn", "Zn"], "positions_angstrom": [[-6.094, -2.262, 5.5], [-6.094, -8.302, 5.5], [-6.236, -5.281, 5.655], [-6.236, -11.321, 5.655], [-1.283, -5.338, 5.688], [-1.283, -11.378, 5.688], [-4.729, -3.767, 5.515], [-4.729, -9.807, 5.515], [-3.352, -5.283, 6.053], [-3.352, -11.323, 6.053], [-3.399, -2.264, 6.266], [-3.399, -8.304, 6.266], [-1.224, -3.729, 7.119], [-1.224, -9.769, 7.119], [-1.192, -0.7, 7.238], [-1.192, -6.74, 7.238], [-4.725, -0.741, 5.513], [-4.725, -6.781, 5.513], [-6.771, -2.256, 7.381], [-6.771, -8.296, 7.381], [-5.303, -0.73, 7.677], [-5.303, -6.77, 7.677], [-5.309, -3.798, 7.677], [-5.309, -9.838, 7.677], [-3.107, -2.226, 8.815], [-3.107, -8.266, 8.815], [-3.076, -5.324, 8.804], [-3.076, -11.364, 8.804], [-5.149, -5.301, 9.147], [-5.149, -11.341, 9.147], [-1.639, -3.759, 9.147], [-1.639, -9.799, 9.147], [-0.207, -5.304, 9.407], [-0.207, -11.344, 9.407], [-0.174, -2.284, 9.443], [-0.174, -8.324, 9.443], [-5.024, -3.771, 10.614], [-5.025, -9.786, 10.586], [-4.974, -0.716, 10.632], [-4.987, -6.748, 10.645], [-0.043, -0.755, 10.891], [-0.051, -6.778, 10.907], [-3.575, -2.282, 10.88], [-3.576, -8.299, 10.888], [-2.113, -0.772, 11.166], [-2.119, -6.791, 11.182], [-2.132, -3.779, 11.173], [-2.121, -9.789, 11.172], [-6.916, -2.287, 12.363], [-6.94, -8.306, 12.374], [-6.923, -5.319, 12.473], [-6.917, -11.348, 12.4], [-1.985, -5.313, 12.672], [-1.982, -11.327, 12.613], [-5.49, -3.788, 12.744], [-5.494, -9.801, 12.674], [-4.072, -5.318, 12.885], [-4.069, -11.335, 12.834], [-4.007, -2.302, 12.916], [-3.992, -8.345, 12.932], [-1.786, -3.668, 13.972], [-1.764, -9.778, 14.012], [-1.867, -0.81, 14.024], [-1.884, -6.853, 14.136], [-3.913, -0.719, 14.314], [-3.932, -6.817, 14.372], [-0.315, -2.192, 14.446], [-0.374, -8.259, 14.492], [-5.905, -0.641, 14.637], [-5.914, -6.774, 14.639], [-5.954, -3.709, 14.809], [-6.037, -9.824, 14.706], [-8.169, -9.147, 16.631], [-5.722, -8.308, 17.017], [-10.663, -8.588, 15.649], [-7.973, -11.564, 16.083], [-5.655, -11.125, 17.049], [-10.561, -11.163, 15.614], [-8.25, -14.684, 16.462], [-5.917, -13.711, 17.095], [-10.661, -14.364, 15.605], [-10.582, -17.209, 15.596], [-7.883, -17.248, 15.974], [-4.376, -15.714, 17.4], [-9.261, -18.978, 17.089], [-5.723, -17.807, 17.087], [-8.648, -10.625, 18.973], [-6.076, -9.728, 19.227], [-10.576, -8.872, 18.464], [-9.195, -13.092, 18.269], [-6.677, -12.294, 19.216], [-4.044, -11.433, 19.102], [-9.599, -15.703, 19.224], [-7.194, -14.885, 19.02], [-4.539, -13.974, 19.271], [-10.197, -18.306, 19.315], [-7.763, -17.482, 18.795], [-5.292, -16.692, 19.401], [-8.148, -8.052, 19.157], [-5.642, -19.24, 19.274], [-7.663, -9.418, 21.496], [-5.156, -8.555, 21.496], [-9.669, -7.693, 21.496], [-8.164, -12.007, 21.496], [-5.657, -11.144, 21.496], [-10.17, -10.281, 21.496], [-8.666, -14.595, 21.496], [-6.159, -13.732, 21.496], [-10.672, -12.87, 21.496], [-9.167, -17.184, 21.496], [-6.66, -16.321, 21.496], [-4.153, -15.458, 21.496], [-7.162, -18.91, 21.496], [-4.655, -18.047, 21.496], [-8.666, -10.569, 23.867], [-6.159, -9.706, 23.867], [-10.672, -8.843, 23.867], [-9.167, -13.157, 23.867], [-6.66, -12.294, 23.867], [-4.153, -11.432, 23.867], [-9.669, -15.746, 23.867], [-7.162, -14.883, 23.867], [-4.655, -14.02, 23.867], [-10.17, -18.334, 23.867], [-7.663, -17.472, 23.867], [-5.156, -16.609, 23.867], [-8.164, -7.98, 23.867], [-5.657, -19.197, 23.867]]}, "structure_relaxed_by_DFT": {"cell_angstrom": [[-7.02, 0.0, 0.0], [0.0, -12.08, 0.0], [0.0, 0.0, 29.367]], "elements": ["Mo", "Mo", "Mo", "Mo", "C", "C", "C", "C", "Mo", "Mo", "Mo", "Mo", "Mo", "Mo", "Mo", "Mo", "C", "C", "C", "C", "Mo", "Mo", "Mo", "Mo", "Mo", "Mo", "Mo", "Mo", "C", "C", "C", "C", "Mo", "Mo", "Mo", "Mo", "Mo", "Mo", "Mo", "Mo", "C", "C", "C", "C", "Mo", "Mo", "Mo", "Mo", "Mo", "Mo", "Mo", "Mo", "C", "C", "C", "C", "Mo", "Mo", "Mo", "Mo", "Mo", "Mo", "Mo", "Mo", "C", "C", "C", "C", "Mo", "Mo", "Mo", "Mo", "Zn", "Zn", "Zn", "Zn", "Zn", "Zn", "Zn", "Zn", "Zn", "Zn", "Zn", "Zn", "Zn", "Zn", "Zn", "Zn", "Zn", "Zn", "Zn", "Zn", "Zn", "Zn", "Zn", "Zn", "Zn", "Zn", "Zn", "Zn", "Zn", "Zn", "Zn", "Zn", "Zn", "Zn", "Zn", "Zn", "Zn", "Zn", "Zn", "Zn", "Zn", "Zn", "Zn", "Zn", "Zn", "Zn", "Zn", "Zn", "Zn", "Zn", "Zn", "Zn", "Zn", "Zn", "Zn", "Zn"], "positions_angstrom": [[-6.094, -2.262, 5.5], [-6.094, -8.302, 5.5], [-6.236, -5.281, 5.655], [-6.236, -11.321, 5.655], [-1.283, -5.338, 5.688], [-1.283, -11.378, 5.688], [-4.729, -3.767, 5.515], [-4.729, -9.807, 5.515], [-3.352, -5.283, 6.053], [-3.352, -11.323, 6.053], [-3.399, -2.264, 6.266], [-3.399, -8.304, 6.266], [-1.224, -3.729, 7.119], [-1.224, -9.769, 7.119], [-1.192, -0.7, 7.238], [-1.192, -6.74, 7.238], [-4.725, -0.741, 5.513], [-4.725, -6.781, 5.513], [-6.771, -2.256, 7.381], [-6.771, -8.296, 7.381], [-5.303, -0.73, 7.677], [-5.303, -6.77, 7.677], [-5.309, -3.798, 7.677], [-5.309, -9.838, 7.677], [-3.107, -2.226, 8.815], [-3.107, -8.266, 8.815], [-3.076, -5.324, 8.804], [-3.076, -11.364, 8.804], [-5.149, -5.301, 9.147], [-5.149, -11.341, 9.147], [-1.639, -3.759, 9.147], [-1.639, -9.799, 9.147], [-0.207, -5.304, 9.407], [-0.207, -11.344, 9.407], [-0.174, -2.284, 9.443], [-0.174, -8.324, 9.443], [-5.033, -3.756, 10.604], [-5.03, -9.77, 10.58], [-4.976, -0.718, 10.62], [-4.984, -6.751, 10.638], [-0.038, -0.752, 10.888], [-0.045, -6.779, 10.906], [-3.567, -2.29, 10.884], [-3.565, -8.311, 10.901], [-2.111, -0.767, 11.131], [-2.118, -6.785, 11.15], [-2.121, -3.794, 11.173], [-2.1, -9.808, 11.171], [-6.932, -2.291, 12.349], [-6.965, -8.325, 12.362], [-6.914, -5.327, 12.445], [-6.916, -11.356, 12.381], [-1.974, -5.338, 12.662], [-1.974, -11.354, 12.606], [-5.494, -3.785, 12.729], [-5.497, -9.81, 12.65], [-4.07, -5.326, 12.867], [-4.064, -11.37, 12.79], [-4.032, -2.287, 12.895], [-4.009, -8.358, 12.928], [-1.793, -3.687, 13.97], [-1.783, -9.809, 14.016], [-1.867, -0.814, 14.018], [-1.874, -6.854, 14.124], [-3.904, -0.711, 14.307], [-3.908, -6.803, 14.37], [-0.315, -2.222, 14.398], [-0.377, -8.294, 14.456], [-5.916, -0.663, 14.576], [-5.908, -6.82, 14.565], [-5.94, -3.696, 14.77], [-6.006, -9.803, 14.667], [-8.173, -9.183, 16.643], [-5.738, -8.312, 16.978], [-10.656, -8.595, 15.656], [-7.97, -11.608, 16.111], [-5.648, -11.074, 16.996], [-10.578, -11.151, 15.59], [-8.216, -14.636, 16.444], [-5.905, -13.668, 17.028], [-10.632, -14.389, 15.583], [-10.576, -17.184, 15.582], [-7.866, -17.254, 15.948], [-4.478, -15.716, 17.335], [-9.231, -19.008, 17.034], [-5.722, -17.834, 17.02], [-8.686, -10.608, 18.884], [-6.098, -9.719, 19.168], [-10.619, -8.795, 18.506], [-9.178, -13.14, 18.428], [-6.701, -12.268, 19.118], [-4.074, -11.42, 19.03], [-9.636, -15.711, 19.139], [-7.205, -14.882, 18.974], [-4.57, -13.972, 19.178], [-10.244, -18.26, 19.183], [-7.773, -17.508, 18.773], [-5.338, -16.689, 19.321], [-8.123, -8.049, 19.066], [-5.665, -19.227, 19.205], [-7.687, -9.411, 21.356], [-5.18, -8.548, 21.356], [-9.693, -7.685, 21.356], [-8.189, -11.999, 21.356], [-5.682, -11.137, 21.356], [-10.194, -10.274, 21.356], [-8.69, -14.588, 21.356], [-6.183, -13.725, 21.356], [-10.696, -12.862, 21.356], [-9.192, -17.176, 21.356], [-6.684, -16.314, 21.356], [-4.178, -15.451, 21.356], [-7.186, -18.902, 21.356], [-4.679, -18.039, 21.356], [-8.69, -10.561, 23.726], [-6.183, -9.698, 23.726], [-10.696, -8.836, 23.726], [-9.192, -13.15, 23.726], [-6.684, -12.287, 23.726], [-4.178, -11.424, 23.726], [-9.693, -15.738, 23.726], [-7.186, -14.876, 23.726], [-4.679, -14.013, 23.726], [-10.194, -18.327, 23.726], [-7.687, -17.464, 23.726], [-5.18, -16.601, 23.726], [-8.189, -7.973, 23.726], [-5.682, -19.19, 23.726]]}, "work_of_adhesion_is_capped": "The calculated work to part is larger than the metal's own work of cohesion, so the work of adhesion is the latter. The work to part is the interface's, and a margin of under about 0.1 J/m² doesn't settle which would break first.", "notes_on_the_results": {"warnings": ["The first layer's atoms have moved sideways against one another by 0.9 Å in rms, so that layer has turned or rearranged under the rest of the film, and the results are for that structure.", "The first layer has been pulled out of shape. For 1 of its 14 Zn, the nearest atom of the film's other layers is 3.77 Å away, against 2.82 Å as it was laid. Parting the film just behind that layer wasn't calculated.", "The film lies on a reconstruction that, when bare, is 0.17 J/m² above the other. The work to part assumes that the face has time to rebuild as it's bared, and would be 2.58 J/m² if it hadn't. A film that is laid cold may stay on the lower reconstruction, where it takes 2.17 J/m² to part.", "The face's reconstructions come from short searches, so the film or the bare face may prefer yet another."], "why_null": "work_to_part_by_PET_MAD_J_per_m2 and given_back_as_sides_relax_J_per_m2 weren't calculated for the slabs that give the work to part."}, "run_times": ["search of a film's placings with PET-MAD (128 atoms): 232 s on 16 vCPUs (AMD EPYC).", "r²SCAN+rVV10 relaxation of a slab, 6 runs (56 to 128 atoms): 50 to 635 s each on 16 vCPUs (AMD EPYC, Intel Xeon).", "r²SCAN+rVV10 single point of a bare slab, 2 runs (72 atoms): 66 to 71 s each on 16 vCPUs (Intel Xeon).", "r²SCAN+rVV10 single point of a bare film in the DFT code, 2 runs (56 atoms): 20 to 68 s each on 16 vCPUs (AMD EPYC, Intel Xeon).", "r²SCAN+rVV10 single point of a joined cell, 2 runs (128 atoms): 63 to 107 s each on 16 vCPUs (AMD EPYC, Intel Xeon).", "search of a film's placings with PET-MAD (128 atoms): 157 s on 16 vCPUs (AMD EPYC).", "r²SCAN+rVV10 relaxation of a joined cell (128 atoms): 749 s on 16 vCPUs (Intel Xeon).", "r²SCAN+rVV10 relaxation of a bare slab, 2 runs (72 atoms): 93 to 750 s each on 16 vCPUs (AMD EPYC, Intel Xeon).", "r²SCAN+rVV10 relaxation of a bare film in the DFT code, 3 runs (56 atoms): 92 to 520 s each on 16 vCPUs (AMD EPYC, Intel Xeon)."]}